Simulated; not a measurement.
{"formula": "Mo2Rh3Ir3", "space_group": "Pm", "property": "optical response and colour of a metal", "method": {"name": "r²SCAN", "program": "dft", "known_error": "In our tests on 21 metals, its reflectance near 633 nm missed the measured one by 4 percentage points in the median, but by 19 to 28 in copper, TiN and AuAl₂, and in an earlier test by 38 in VN."}, "notes": ["The spectrum is that of independent particles, without local fields or spin–orbit coupling. The free electrons' damping isn't calculated, but taken as 0.1 eV. The transitions between bands are smeared by 0.1 eV, and their lifetimes, which would smooth peaks and dips, are left out.", "A reflectance is a flat surface's at normal incidence, and the colour is that of its mirror reflection in daylight. They and ε are means over polarisations. The film is free-standing and has that mean ε, and the sunlight is AM1.5G. The sphere is far smaller than the wavelength, and a value for a range is a mean over photon energy.", "The lowest plasmon is taken as the first energy at which ε₁ rises through zero with an ε₂ under 2, or under 5 if that zero is sharp."], "values": {"unscreened_plasma_energy_of_free_electrons_eV": 4.99, "least_unscreened_plasma_energy_over_polarisations_eV": 4.8, "polarisation_of_plasmon_and_onset": "none, as they are those of the mean ε", "lowest_plasmon_eV": null, "interband_onset_eV": null, "reflectance_percent": {"450 nm": 67, "550 nm": 65, "633 nm": 64, "650 nm": 63}, "permittivity_at_633_nm": {"ε1": 11, "ε2": 49}, "interband_ε2": {"0.5 eV": 73, "0.75 eV": 65, "1 eV": 46, "1.25 eV": 42, "1.5 eV": 45, "2 eV": 49, "3 eV": 41, "5 eV": 9.7}, "colour_CIELAB": {"L*": 84, "a*": 0, "b*": -2, "C*": 2}, "sunlight_absorbed_by_an_opaque_piece_percent": 34, "daylight_through_a_10_nm_film_percent": 8, "width_of_hyperbolic_range_eV": 0.0, "absorption_of_a_small_sphere_in_water_um2_per_um3": {"400 to 700 nm": 5.6, "700 to 1350 nm": 2.8}, "mean_interband_ε2_from_800_to_2500_nm": 52}, "structure": {"cell": {"a": 5.471, "b": 4.365, "c": 5.481, "beta": 119.86}, "sites": [["Mo", "1a", 0, 0, 0], ["Mo", "1b", 0.3342, 0.5, 0.6709], ["Rh", "1a", 0.002, 0, 0.5006], ["Rh", "1a", 0.5006, 0, 0.501], ["Rh", "1b", 0.8355, 0.5, 0.1712], ["Ir", "1a", 0.5028, 0, 0.0032], ["Ir", "1b", 0.3367, 0.5, 0.1723], ["Ir", "1b", 0.8339, 0.5, 0.6694]], "relaxed_in": "r²SCAN", "starting_structure": "a calculated one from the Open Quantum Materials Database"}, "ground_state": {"method": "r²SCAN", "program": "dft", "energy_above_hull_meV_per_atom": 1, "magnetic_order": "none"}, "notes_on_the_results": {"notes": ["The free electrons' plasma energy is 4.99 eV (5.3 at 11° from a, 4.8 at 41° from c and 4.8 along b). The mean ε₁ first rises through zero at 1.01 eV, but with an ε₂ of 48 that is too damped to count as a plasmon. The mean ε has no plasmon up to 24 eV.", "The mean ε₂ of the transitions between bands is already over 1 at 0.3 eV, the lowest energy that is looked at, so no onset is given.", "At 633 nm, depending on the polarisation, the reflectance runs from 61 to 69%, a contrast of 8 points.", "The absorption of a small sphere of it in water has no strong, clear peak between 0.5 and 5 eV, but rises to 37 μm² per μm³ by 5 eV. The sphere's plasmon needs ε₁ near −3.5 and a small ε₂.", "From 2.11 eV to 2.86 eV, ε₁ is negative for one polarisation and positive for another, and that is the widest of several such stretches. But to count as hyperbolic it has to be larger in size than ε₂ in both, and no such range is 0.05 eV wide. Within that stretch it comes nearest at 2.48 eV, where ε is −11 + 47i along b and 9.9 + 42i nearly perpendicular to the ab plane."]}, "run_times": {"this_property": ["r²SCAN single point with independent-particle optics (8 atoms, 480 k-points, 120-point k-mesh for the optics, 143 bands, k·p interpolation between the k-points): 3.9 min on 4 vCPUs (Intel Xeon)."]}}